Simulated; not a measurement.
{"formula": "Sc2MoO6", "space_group": "P4_2/mnm", "property": "Seebeck coefficient against doping and temperature", "of": {"carriers": "holes"}, "method": {"name": "Boltzmann equation at a constant relaxation time, on HSE06's bands with spin–orbit coupling, as our own script fitted them to its levels and r²SCAN's", "program": "The DFT code and BoltzTraP2 26.3.1", "known_error": "In our only tests with gaps over 1 eV in r²SCAN, on three oxides and TiCoSb, whose gaps reach 2.2 eV, it fell short of all 14 measured coefficients, typically by a third. Our checks add no k-points between the lines that a note describes, so a value can occasionally be off by several times what they show, above all where many bands cross near an edge, as in a supercell."}, "notes": ["Each mass is that of one parabolic band with as many holes and the same conductivity or Seebeck coefficient.", "The values without an axis are for grains of all orientations side by side.", "While one sign of carrier conducts, the coefficient depends on how the relaxation time changes with energy, and not on its length. The second set of values has scattering in proportion to the density of states, which in doped crystals missed measurements by more, nearly always falling short, and sometimes had the wrong sign.", "The highest power factor is sought among the dopings of 10¹⁷ to 10²¹ per cm³ that give the coefficient the carriers' own sign, and leave the Fermi level within 0.5 eV of the gap.", "Doping only moves the Fermi level in the static crystal's bands, which is crude at 10²¹ per cm³. Phonon drag and polarons are left out, and whether the crystal can be so doped or so heated isn't calculated.", "The remaining notes are on the crystal's structure and ground state.", "The gap in r²SCAN is typically 20 to 30% too narrow, by our tests."], "structure": {"cell": {"a": 4.752, "c": 9.309}, "sites": [["Sc", "4e", 0, 0, 0.3333], ["Mo", "2a", 0, 0, 0], ["O", "4f", 0.2875, 0.2875, 0], ["O", "8j", 0.3101, 0.3101, 0.3472]], "relaxed_in": "r²SCAN", "starting_structure": "a calculated one from the Alexandria database"}, "values": {"net_doping_per_cm3": [1e+18, 1e+19, 1e+20, 1e+21], "seebeck_coefficient_microvolt_per_K": {"300 K": [586, 389, 199, 58], "600 K": [674, 476, 281, 108], "900 K": [724, 526, 329, 146]}, "seebeck_coefficient_with_scattering_by_density_of_states_microvolt_per_K": {"300 K": [543, 346, 161, 34], "600 K": [628, 430, 236, 69], "900 K": [674, 476, 279, 97]}, "seebeck_coefficient_by_axis_microvolt_per_K": {"a": {"300 K": [586, 388, 198, 58], "600 K": [673, 475, 280, 108], "900 K": [726, 527, 331, 149]}, "c": {"300 K": [null, null, 201, null], "600 K": [676, 478, 283, 108], "900 K": [722, 524, 326, 138]}}, "conductivity_over_relaxation_time_1e18_per_ohm_m_s": {"300 K": [0.014, 0.14, 1.4, 13], "600 K": [0.013, 0.13, 1.3, 13], "900 K": [0.013, 0.13, 1.3, 12]}, "conductivity_over_relaxation_time_by_axis_1e18_per_ohm_m_s": {"a": {"300 K": [0.015, 0.15, 1.5, 14], "600 K": [0.014, 0.14, 1.4, 13], "900 K": [0.014, 0.14, 1.3, 13]}, "c": {"300 K": [null, null, 1.2, 12], "600 K": [0.012, 0.12, 1.2, 12], "900 K": [0.011, 0.11, 1.1, 11]}}, "fermi_level_below_the_valence_band_top_eV": {"300 K": [-0.11, -0.05, 0.02, 0.17], "600 K": [-0.28, -0.16, -0.03, 0.16], "900 K": [-0.46, -0.29, -0.1, 0.13]}, "conductivity_mass_in_electron_masses": {"300 K": [2.1, 2.1, 2.1, 2.1], "600 K": [2.1, 2.1, 2.1, 2.2], "900 K": [2.2, 2.2, 2.2, 2.4]}, "seebeck_mass_in_electron_masses": {"300 K": [2.1, 2.1, 2.1, 2.0], "600 K": [2.0, 2.0, 2.0, 2.0], "900 K": [2.0, 2.0, 2.0, 2.0]}, "highest_power_factor_over_relaxation_time_1e10_W_per_m_K2_s": {"300 K": 6.1, "600 K": 16, "900 K": 26}, "doping_at_that_power_factor_per_cm3": {"300 K": 3e+20, "600 K": 6e+20, "900 K": 9e+20}, "seebeck_coefficient_at_that_power_factor_microvolt_per_K": {"300 K": 130, "600 K": 146, "900 K": 154}, "gap_of_these_bands_eV": 3.06}, "ground_state": {"method": "r²SCAN", "program": "dft", "energy_above_hull_meV_per_atom": 50, "magnetic_order": "none"}, "notes_on_the_results": {"notes": ["The bands are r²SCAN's, corrected by a fit to HSE06's own levels at 36 k-points. Near the edges the fit misses a point that is left out of it by about 2 meV, on average.", "The bands have a gap of 3.06 eV, against a gap of 2.11 eV in r²SCAN with spin–orbit coupling.", "Within 0.3 eV of their top, the valence bands have maxima at Γ (one valley).", "The sums count the calculated bands' states within 1.2 eV of the band edges, with BoltzTraP2's limit on the Fermi function's argument (fd._FD_XMAX) set to 60. For the second set, our script finds the mean squared velocity at each energy in bins of 0.005 meV, on up to eight randomly shifted k-meshes.", "BoltzTraP2 interpolated the bands from 214 k-points that symmetry leaves distinct, and misses further points near the edges by about 1 meV. The crystal's lattice planes lie up to 9.3 Å apart, so each k-point near a band edge was put on a line of 12 across the zone, at right angles to those planes. As a check, the sums were repeated with lines of half as many, and with a Fourier series that is smoother from one line to the next, each time with other random shifts. That changes the given tables of Seebeck coefficients and conductivities by 5% or less, with a coefficient's size taken as at least 86 μV/K and at most 500. Any that it changes by over 5%, or doesn't give, is null, as is an axis's coefficient wherever its conductivity is. So is any mass or power factor that rests on one, or itself changes by over 10%, or whose best doping isn't settled."]}, "run_times": {"this_property": ["r²SCAN+SOC single point with band energies, 4 runs (18 atoms, 75 k-points): from 10 s (bands at 6 k-points) to 23 s (bands at 51 k-points) on 16 vCPUs (AMD EPYC), summing to 62 s.", "Gaussian-process model of a hybrid's correction to the bands, 3 runs: 1 to 2 s each on 4 vCPUs (AMD EPYC), summing to 5 s.", "HSE06+SOC single point with band energies, 2 runs (18 atoms, 18 k-points, light settings): 67 s (bands at 12 k-points) and 1.9 min (bands at 18 k-points) on 16 vCPUs (AMD EPYC).", "r²SCAN+SOC single point with band energies, 2 runs (18 atoms, 75 k-points): 34 s (bands at 77 k-points) and 49 s (bands at 78 k-points) on 16 vCPUs (Intel Xeon).", "BoltzTraP2, band interpolation and Boltzmann transport, 3 runs (18 atoms, 13 bands): from 16 s (130 irreducible k-points) to 22 s (214 irreducible k-points) on 4 vCPUs (AMD EPYC), summing to 57 s.", "BoltzTraP2, band interpolation and search for valleys (18 atoms, 13 bands, 65 irreducible k-points): 4 s on 4 vCPUs (AMD EPYC).", "Together these used 91 vCPU-minutes."]}}